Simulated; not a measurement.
{"formula": "CeNi2Si2", "space_group": "I4/mmm", "property": "a calculation that gave no result", "of": {"calculation": "magnetocrystalline anisotropy", "settings": {"functional": "r2SCAN", "self-consistent": false}}, "method": {"name": "magnetocrystalline anisotropy, for the crystal as relaxed in r²SCAN", "program": "dft"}, "notes": ["The remaining notes are on the crystal's structure and ground state.", "A real form can lie above another if it is made at high pressure or temperature. DFT can also misrank two forms, as r²SCAN puts rutile above anatase, and hcp Co above bcc.", "r²SCAN leaves the 4f electron of trivalent Ce at the Fermi level, which can make an insulator a metal. A partly filled 4f shell has several states in r²SCAN, and a calculation can end in one that is up to 0.1 eV per atom above the lowest.", "r²SCAN can give a metal moments that are too large, or that the real one lacks, and can choose the wrong order."], "caution": "The crystal's structure or ground state is in some doubt; see the notes after the results.", "structure": {"cell": {"a": 4.031, "c": 9.452}, "sites": [["Ce", "2a", 0, 0, 0], ["Ni", "4d", 0, 0.5, 0.25], ["Si", "4e", 0, 0, 0.3704]], "relaxed_in": "r²SCAN", "starting_structure": "a measured one from the Crystallography Open Database"}, "ground_state": {"method": "r²SCAN", "program": "dft", "energy_above_hull_meV_per_atom": 15, "magnetic_order": "ferromagnetic"}, "notes_on_the_results": {"notes": ["The anisotropy is not settled, since the spins' response to spin–orbit coupling could not be solved.", "The remaining notes are on the crystal's structure and ground state.", "The crystal lies 15 meV per atom above another structure of this formula, one built by analogy with a form of CePt₂Si₂, in space group P4/nmm."]}, "run_times": {"this_calculation": ["r²SCAN single point with force-theorem magnetic anisotropy, stopped by an error (5 atoms, 512 k-points, spin-polarised): 26 s on 16 vCPUs (AMD EPYC)."]}}